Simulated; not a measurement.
{"fragment": "SiH3", "formula": "SiH3", "covered_by": "C6H6*, 3 in the cell, or 1.7 a nm²", "abbreviations": {"C6H6": "benzene, C6H6"}, "face": "C54-TiSi₂(111)", "about": "Part of a network of reactions for the thermal atomic layer deposition of TiSi2 on itself. The slab was cut from the crystal at rev-vdW-DF2's lattice (a = 4.805, b = 8.267, c = 8.541 Å), and is 6.9 Å thick, with its lowest 42% of atoms held and Si outermost. In rev-vdW-DF2 it had the lowest surface energy of 26 endings of 9 low-index faces that aren't polar, each in its smallest cell, at chemical potentials midway between those of the film's equilibria with its two neighbouring solids. In rev-vdW-DF2's tests of this slab with Cl, CO and an adatom, a finer k-mesh than the energies' moved an energy of adsorption by up to 0.01 eV (1.1%), a wider cell (where the site was the same) by 0.006 eV (0.5%), and more held layers by 0.04 eV (3.5%), where the percentages are of those energies' mean size. The film is taken to be this form of the crystal, though it may grow in another, or be amorphous.", "method": "Plane-wave PAW DFT in our DFT code. rev-vdW-DF2 made the structures and vibrations, from starts that learned potentials proposed, and r²SCAN+rVV10, optB88-vdW and RPBE are single points on those structures. optB88-vdW is close kin to rev-vdW-DF2, so their agreement shows little. RPBE has no dispersion, so it binds large fragments too weakly, to the slab and to each other. A star marks what is adsorbed. Energies are electronic, with no zero-point energy unless they say so. PET-MAD ran with D3 dispersion. The slab is Ti32Si64, with its lowest 40 atoms held, in a cell of 1.82 nm² by 25 Å, with a dipole correction. Its k-mesh is 2×2 shifted for structures and 2×2 shifted for energies, which are extrapolated from a Gaussian smearing of 0.2 eV. Each energy had a search for lower electronic states. rev-vdW-DF2's also tested for a magnet, and the other methods have spin only where it found one. In a bond or a structure the slab's atoms are marked (s) and the layer's (l), and z is from the slab's highest atom under the layer alone. Atoms count as bonded within 1.22 times the sum of their covalent radii plus 0.1 Å, and hollows of different stacking aren't told apart. Wavenumbers are with the slab held still, so by the reduced mass the stretch of a bond to one of its atoms is too low, by up to about half where that atom is much the lighter. The layer is held still too, so the stretch of a heavy atom's bond to one of its light atoms can be several times too low. The layer's copies are spectators, and whatever the equation names is added to them. Every structure has that same count, which stay whole on the slab but are arranged anew, and its energy is taken against the layer alone, as its own search arranged it, which needn't be the lowest way. What is added can squeeze the spectators into the rest of a small cell, which can cost more than on a wide face at this coverage. Only a metal atom that is added, bare or in a complex, may bond to spectators, and not if one of its ligands is their like. Any other bond to one counts as another species, and so as another step. Whether such a layer would form, or last at a process's temperature, isn't tested here.", "the_layer_alone_in_rev-vdW-DF2": {"copies_by_their_bonds": {"no bond to the slab": 3}}, "known_errors": ["Against 9 binding energies of H, O and small molecules on Ru, Rh and Ir, derived from measurements, the mean absolute error was 0.33 eV (29% of the mean size) in rev-vdW-DF2, 0.49 (43%) in r²SCAN+rVV10, 0.33 (29%) in optB88-vdW and 0.29 (25%) in RPBE. In rev-vdW-DF2, all of them were too strong. RPBE's error is mostly that of NH₃ and two alkanes, which it binds too weakly or not at all. In rev-vdW-DF2, 7 differences between them of over 0.2 eV (0.61 on average) were 25% off, and 100% had the right sign. So rev-vdW-DF2 missed our pass mark (0.2 eV and 25%, with differences under 50% off and 85% right in sign). Trends between faces are barely tested. No measured case had a halogen, a precursor or a large ligand, or was on Mo or a compound.", "That check is of clean faces. Among spectators only two values were checked, water's binding among O on Ru and CO's barrier to burning among O on Rh (with 0.44 of a layer, against the measured 0.5), and the mean absolute error was 0.18 eV (20% of the mean size) in rev-vdW-DF2, 0.33 (37%) in r²SCAN+rVV10, 0.18 (21%) in optB88-vdW and 0.27 (30%) in RPBE. These are too few for a pass.", "A lower arrangement may exist. A fragment that is no step's reactant has seldom had such a start.", "Of 161 random states and tops on covered faces, a search twice as long from another seed found one lower by over 0.1 eV for 29 (18%), by 1.12 eV at most, and only a higher one for 25. It found one for 1 of the 2 that had none.", "In 14 random cases with no spin in the narrower cells, VASP's r²SCAN+rVV10 gave the saddles' heights over their two ends within 0.008 eV of this program's on average (1.0% of their mean size), and 0.04 eV at worst."], "search": "The learned potential PET-MAD relaxed 72 starts, and then 32 changes to the lowest. Some were set aside, as it bonded to a spectator (6 starts). Another learned potential relaxed the lowest again. DFT relaxed 4 of the proposed structures.", "reaction": "SiH4(g) → SiH3* + 0.5 H2(g)", "its_energy_eV": {"covered": {"rev-vdW-DF2": -0.46, "r²SCAN+rVV10": -0.46, "optB88-vdW": -0.42, "RPBE": 0.05, "range": "0.51 eV, 147% of their mean size (0.04 eV without RPBE)", "signs": "differ, but only by RPBE's"}, "clean": {"rev-vdW-DF2": -0.4, "r²SCAN+rVV10": -0.43, "optB88-vdW": -0.35, "RPBE": 0.02}}, "rise_from_the_clean_face_eV": {"rev-vdW-DF2": -0.06, "r²SCAN+rVV10": -0.03, "optB88-vdW": -0.08, "RPBE": 0.03, "range": "0.11 eV, of values near zero (0.05 eV without RPBE)", "signs": "too near zero to tell"}, "in_rev-vdW-DF2": {"bonded": "Si to 1 Si and 1 Ti; H to 1 Ti", "bonded_on_the_clean_face": "Si to 1 Si and 1 Ti; H to 1 Ti", "bonds_to_the_slab_Å": {"Si1–Si(s)": [2.29], "Si1–Ti(s)": [2.85], "H3–Ti(s)": [1.98]}, "own_bonds_Å": {"Si1–H2": 1.5, "Si1–H3": 1.57, "Si1–H4": 1.5}, "bader_charge_e": -0.19, "bader_charges_e": {"Si1": 1.74, "H2": -0.64, "H3": -0.66, "H4": -0.64}, "work_function_eV": {"the_layer_alone": 4.35, "with_it": 4.33}, "wavenumbers_cm-1": "76 155 307 331 442 547 739 880 1129 1669 2118 2132", "to_the_nearest_spectators_Å": ["H4–H(l) 2.32", "H2–H(l) 2.66", "Si1–H(l) 3.29"], "structure_Å": "Si1 0.00 0.00 1.76; H2 -0.27 1.22 2.59; H3 1.34 0.29 1.00; H4 0.41 -1.13 2.65; Ti(s) 0.91 0.29 -0.92; Si(s) -1.49 -0.52 0.10; H(l) -0.73 -3.07 3.22; H(l) -2.71 2.13 3.13; H(l) 2.19 1.74 3.50"}, "notes": ["Some of the clean face's values are from a cell of another width."], "run_times": ["a search for a fragment's layers with the learned potential PET-MAD (192 atoms): 5,663 s on 16 vCPUs (AMD EPYC).", "anneals by molecular dynamics, and relaxations with a learned potential, and not DFT (132 atoms): 143 s on one shared H100.", "relaxations with a learned potential, and not DFT, 2 runs (132 to 136 atoms): 3 s each on one shared H100.", "rev-vdW-DF2 relaxation of a slab in our DFT code, 8 runs (132 to 136 atoms): 192 to 464 s each on 16 vCPUs (AMD EPYC, Intel Xeon).", "rev-vdW-DF2 single point on a slab in our DFT code, with a search for lower electronic states, 3 runs (132 to 136 atoms): 32 to 344 s each on 16 vCPUs (AMD EPYC, Intel Xeon).", "a search for a fragment's poses with the learned potential PET-MAD (100 atoms): 140 s on 16 vCPUs (AMD EPYC).", "a search for a fragment's poses among spectators with the learned potential PET-MAD (136 atoms): 553 s on 16 vCPUs (AMD EPYC).", "r²SCAN+rVV10 single point on a slab in our DFT code, with a search for lower electronic states, 2 runs (132 to 136 atoms): 103 to 161 s each on 16 vCPUs (AMD EPYC).", "optB88-vdW single point on a slab in our DFT code, with a search for lower electronic states, 2 runs (132 to 136 atoms): 52 to 63 s each on 16 vCPUs (AMD EPYC).", "RPBE single point on a slab in our DFT code, with a search for lower electronic states, 2 runs (132 to 136 atoms): 34 to 50 s each on 16 vCPUs (AMD EPYC).", "rev-vdW-DF2 force constants of an adsorbate by finite differences in our DFT code (136 atoms): 584 s on 16 vCPUs (Intel Xeon)."]}